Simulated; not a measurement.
{"formula": "Rb2Mg3ScF12", "space_group": "R-3m", "property": "plasma frequency and Fermi velocity", "method": {"name": "r²SCAN", "program": "The DFT code and BoltzTraP2 26.3.1", "known_error": "In our tests on 28 metals, its plasma frequencies missed the measured ones by 13% in the median and were mostly too high, most of all in the magnets Fe and FeSn, at 1.7 and 2.6 times the measured."}, "notes": ["BoltzTraP2 interpolated the bands from 231 irreducible k-points. The sums over the Fermi surface are at 300 K, without spin–orbit coupling. The plasma frequency is Drude's, unscreened. All electrons are taken to have one mean free path λ, which isn't calculated. Correlations that make electrons heavier are left out.", "These are the figures of the magnetic order that is given, and can change much with that order.", "The remaining notes are on the crystal's structure and ground state.", "r²SCAN can give a metal moments that are too large, or that the real one lacks, and can choose the wrong order."], "caution": "Some of these results are doubtful; see the notes after them.", "structure": {"cell": {"a": 7.286, "c": 18.214}, "sites": [["Rb", "6c", 0, 0, 0.3803], ["Mg", "9d", 0.5, 0, 0.5], ["Sc", "3a", 0, 0, 0], ["F", "18h", 0.13, 0.87, 0.1883], ["F", "18h", 0.1328, 0.8672, 0.9393]], "relaxed_in": "r²SCAN", "starting_structure": "a calculated one from the Alexandria database"}, "values": {"plasma_frequency_eV": 0.67, "rms_fermi_velocity_1e5_m_per_s": 0.69, "resistivity_times_mean_free_path_1e-16_ohm_m2": 79.6, "lowest_plasma_frequency_eV": 0.18, "highest_plasma_frequency_eV": 0.81, "resistivity_times_mean_free_path_along_best_axis_1e-16_ohm_m2": 54.8, "resistivity_times_mean_free_path_along_worst_axis_1e-16_ohm_m2": 862, "spin_polarisation_of_current_percent": -100}, "ground_state": {"method": "r²SCAN", "program": "dft", "energy_above_hull_meV_per_atom": 59, "magnetic_order": "ferromagnetic", "kind_of_order_is_decided_in_this_method": false}, "notes_on_the_results": {"notes": ["The plasma frequency is 0.81 eV in the ab plane and 0.18 along c, with a root mean square of 0.67.", "The resistivity times λ is 54.8 × 10⁻¹⁶ Ω m² in the ab plane and 862 along c, with a harmonic mean of 79.6.", "The mean plasma frequency is 0.00 eV for the majority spin and 0.67 eV for the minority spin, which add in squares. In these sums the two spins have 0.00 and 0.55 states per eV and atom. With one relaxation time, the current's spin polarisation is 100%, in favour of the minority spin.", "A plasma frequency under 0.2 eV may be mostly the k-mesh's noise.", "The remaining notes are on the crystal's structure and ground state.", "The magnetic order is undecided, since a rougher run with opposed spins, which are slight within the atomic spheres, ended near or below parallel spins and wasn't followed up.", "The ground state's Fermi level lies about 0.1 eV below a gap of about 7.3 eV, with 1 hole between them for every 18 atoms. The crystal's carriers and moments are those of holes in its anions' p bands. A functional without exact exchange spreads such holes too far, and so can a hybrid on the same symmetric structure. A real crystal would probably trap them, on single anions or in bonds between two, and not be a magnetic metal."]}, "run_times": {"this_property": ["r²SCAN single point with band energies, 5 runs (18 atoms, 400 k-points, spin-polarised): from 17 s (bands at 40 k-points) to 77 s (bands at 320 k-points) on 16 vCPUs, summing to 3.5 min.", "BoltzTraP2, band interpolation and Boltzmann transport, 3 runs (18 atoms, 12 bands): from 3 s (40 irreducible k-points) to 5 s (231 irreducible k-points) on 4 vCPUs (AMD EPYC), summing to 11 s.", "Together these used 57 vCPU-minutes."]}}